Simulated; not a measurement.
{"formula": "(ClF2)(BF4)", "space_group": "P2_1/c", "property": "band gap", "method": {"name": "HSE06, without phonons or spin–orbit coupling, but for the values that name the coupling", "program": "dft", "known_error": "In our tests on crystals of molecules or rare-gas atoms, HSE06's gap was 2 to 4.6 eV narrower than our G₀W₀'s and 3.8 narrower than one measured band gap, though 0.3 above one edge of absorption."}, "notes": ["HSE06's band edges were sought on its k-mesh, at points where the ground state's bands lie at or near their edges, and where its own levels pointed to a narrower gap. So a place that symmetry doesn't fix is usually taken from those bands, and is only rough.", "Coordinates of k are in the reciprocal axes of the conventional cell."], "values": {"band_gap_eV": 5.66, "gap_type": "indirect, but nearly direct", "valence_top_at": "near k = (0.17, 0.01, −0.03)", "conduction_bottom_at": "zone-boundary point k = (0.5, 0, 0)", "least_direct_gap_eV": 5.67, "least_direct_gap_at": "near k = (0.26, 0.04, 0.06)", "band_gap_with_spin_orbit_eV": 5.66}, "structure": {"cell": {"a": 5.5, "b": 8.71, "c": 9.557, "beta": 115.67}, "sites": [["B", "4e", 0.0678, 0.002, 0.3183], ["Cl", "4e", 0.3302, 0.7228, 0.1131], ["F", "4e", 0.0833, 0.6562, 0.8635], ["F", "4e", 0.1375, 0.0149, 0.1977], ["F", "4e", 0.2107, 0.545, 0.2336], ["F", "4e", 0.2232, 0.0902, 0.4451], ["F", "4e", 0.4319, 0.6458, 0.5352], ["F", "4e", 0.4801, 0.2265, 0.7138]], "relaxed_in": "r²SCAN+rVV10", "starting_structure": "a calculated one from the Materials Project"}, "ground_state": {"method": "r²SCAN+rVV10", "program": "dft", "energy_above_hull_meV_per_atom": 0, "band_gap_eV": 4.02, "magnetic_order": "none"}, "notes_on_the_results": {"notes": ["Spin–orbit coupling doesn't change the gap in r²SCAN on this structure, and so is taken not to change HSE06's."]}, "run_times": {"this_property": ["HSE06 single point with band energies (32 atoms, 16 k-points, bands at 7 k-points): 27 s on 16 vCPUs (AMD EPYC).", "r²SCAN single point (32 atoms, 24 k-points): 12 s on 4 vCPUs (AMD EPYC).", "r²SCAN single point (32 atoms, 108 k-points): 14 s on 16 vCPUs (AMD EPYC).", "r²SCAN single point with band energies, 2 runs (32 atoms, 24 k-points): 14 s (bands at 68 k-points) and 16 s (bands at 73 k-points) on 16 vCPUs (AMD EPYC).", "r²SCAN+SOC single point with band energies (32 atoms, 24 k-points, with a search for the band edges over many further k-points): 17 s on 16 vCPUs (AMD EPYC).", "Together these used 24 vCPU-minutes.", "Of these, the runs added for a study of the band edges with spin–orbit coupling (methods run: r²SCAN, r²SCAN+SOC) used 17 vCPU-minutes.", "A calculation may also rest on runs that weren't added for it."]}}